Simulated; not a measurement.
{"formula": "HoPtF7", "space_group": "P2_1/c", "property": "refractive index and optical absorption", "method": {"name": "r²SCAN by independent particles, moved to HSE06's gap, without excitons, local fields, phonons or spin–orbit coupling", "program": "our DFT code"}, "notes": ["If p, d or f levels of Pt form a band edge, spin–orbit coupling mixes them, which can brighten a weak or forbidden transition, though not one that parity forbids. The 4f electrons of Ho are held in the core, so every transition from or to them is missing, and the real crystal can absorb light below these onsets.", "If this gap lies between the filled and the empty d levels of Pt, excitations within that shell can absorb light far below it.", "The onsets share the error of HSE06's gap. We have no test on such crystals, and in our tests on nine compounds of Pd, Pt or Ir without moments, none an oxide, fluoride or chloride, HSE06 missed the measured gap by 0.3 eV on average, either way.", "The remaining notes are on the crystal's structure and ground state.", "Ho is calculated as trivalent, with its 4f electrons held in the core, so their moment and levels are left out. Its PAW file is pslibrary's, regenerated with an added f projector that was set by agreement with VASP.", "The gap in r²SCAN is usually too narrow, but the 4f levels that are left out, above all Pr's and Tb's, can really lie inside a wide gap, and make the real one narrower still.", "With spin–orbit coupling a gap in r²SCAN is usually too narrow, so it needn't be nearer the real one than the gap without.", "The ground state's values with spin–orbit coupling are our DFT code's without it, plus the changes that VASP finds in r²SCAN, since our DFT code can't add it with our PAW files that hold 4f electrons in the core."], "caution": "Some of these results are doubtful; see the notes after them.", "structure": {"cell": {"a": 8.734, "b": 5.421, "c": 11.801, "beta": 117.66}, "sites": [["Ho", "4e", 0.1863, 0.239, 0.2641], ["Pt", "4e", 0.2716, 0.742, 0.0424], ["F", "4e", 0.0218, 0.746, 0.949], ["F", "4e", 0.0337, 0.5933, 0.7316], ["F", "4e", 0.2551, 0.5537, 0.1759], ["F", "4e", 0.2749, 0.0629, 0.4572], ["F", "4e", 0.276, 0.0385, 0.1354], ["F", "4e", 0.294, 0.5634, 0.4132], ["F", "4e", 0.4787, 0.2257, 0.3601]], "relaxed_in": "r²SCAN", "starting_structure": "a calculated one from the Materials Project"}, "values": {"refractive_index_at_long_wavelengths": 1.63, "electronic_permittivity": 2.65, "refractive_index_at_589_nm": 1.65, "refractive_index_at_589_nm_by_polarisation": {"along b": 1.64, "nearly perpendicular to the ab plane": 1.64, "at 9° from a": 1.65}, "birefringence_at_long_wavelengths": 0.012, "birefringence_at_589_nm": 0.012, "abbe_number": 48, "onset_of_direct_absorption_at_1_per_μm_eV": 4.81, "onset_above_band_gap_eV": 0.19, "onset_of_direct_absorption_at_10_per_μm_eV": 5.12, "direct_absorption_at_589_nm_per_μm": 0, "efficiency_of_an_ideal_solar_cell_0.5_μm_thick_by_direct_absorption_percent": 0.0}, "ground_state": {"method": "r²SCAN", "program": "our DFT code", "energy_above_hull_meV_per_atom": 0, "magnetic_order_without_4f_moments": "none"}, "notes_on_the_results": {"notes": ["Every transition is moved up by 1.69 eV, which makes the least direct gap 4.63 eV, as in HSE06. That is also its band gap, to within 0.02 eV.", "The transition across r²SCAN's least direct gap, at Γ, is forbidden or nearly so: its Kane energy 2|p|²/m is under 0.01 eV. No transition at that point up to 3.0 eV higher has a mean Kane energy of 1 eV.", "The polarisations' onsets lie close together: their spread, from where one reaches 1 per μm to where all do, is 0.05 eV.", "Up to 12 eV, the mean ε₂, smoothed, has peaks of 0.57 at 5.1 eV, 2.6 at 8.1 eV and 7.5 at 9.2 eV.", "Spin–orbit coupling, which is left out, narrows the least direct gap by an estimated 0.19 eV, and may move the onsets by as much.", "The remaining notes are on the crystal's structure and ground state.", "The ground state's band edges weren't searched for again with spin–orbit coupling, so its gap with that may be too wide."], "on_the_method": {"known_error": "We have no test with 4f electrons held in the core, and in our tests on 54 other crystals with direct gaps over 1.2 eV, it missed the refractive index measured below the gap by 3% on average."}}, "run_times": {"this_property": ["Our DFT code, HSE06 single point with band energies (36 atoms, 30 k-points, bands at 9 k-points): 6.0 min on 32 vCPUs (AMD EPYC).", "Our DFT code, r²SCAN single point with independent-particle optics, 2 runs (36 atoms, 36 k-points): 22 s (1 k-point for the optics, 96 empty bands) and 5.0 min (147 empty bands) on 16 vCPUs (AMD EPYC).", "Together these used 4.7 vCPU-hours."]}}